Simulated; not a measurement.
{"formula": "La2NiScO6", "space_group": "P2_1/c", "property": "Bader charges", "method": {"name": "r²SCAN+U (U = 2.4 eV on Ni), with Bader's analysis of the density", "program": "our DFT code", "known_error": "In our tests on over 100 crystals, our DFT code's and VASP's mean charges of an element differed by 0.01 e in the median, and by about 0.3 e at most, in perchlorates, where our DFT code's match a calculation with all the electrons."}, "notes": ["Sites are numbered by element in the order of the structure's list, and are given only where an element's atoms differ by 0.05 e or more.", "A Bader charge is not an oxidation state: in a salt it's usually smaller, and in an alloy it also counts how the atoms share the space.", "Our own script averages the atoms' charges, and gives any maximum of the density on a bond between two like atoms of a non-metal or metalloid to those atoms.", "The remaining notes are on the crystal's structure and ground state.", "In our tests on oxides, the gap in r²SCAN with a U missed measured ones by 0.5 eV on average, and was about as often too wide as too narrow.", "r²SCAN+U can choose the wrong magnetic order, or give one to a crystal that really has none."], "values": {"mean_charges_e": {"La": 2.14, "Ni": 1.47, "Sc": 2.04, "O": -1.3}, "charges_of_unlike_sites_e": {"O1": -1.28, "O2": -1.27, "O3": -1.35}, "mean_basin_volumes_Å3": {"La": 17.7, "Ni": 7.5, "Sc": 7.9, "O": 12.2}}, "structure": {"cell": {"a": 5.514, "b": 5.485, "c": 9.755, "beta": 123.05}, "sites": [["La", "4e", 0.2382, 0.0279, 0.7465], ["Ni", "2a", 0, 0, 0], ["Sc", "2d", 0.5, 0, 0.5], ["O", "4e", 0.1654, 0.2297, 0.4575], ["O", "4e", 0.2211, 0.7109, 0.4549], ["O", "4e", 0.3354, 0.0136, 0.2533]], "relaxed_in": "r²SCAN+U (U = 2.4 eV on Ni)", "starting_structure": "a calculated one from the Alexandria database"}, "ground_state": {"method": "r²SCAN+U", "program": "our DFT code", "energy_above_hull_meV_per_atom": 39, "magnetic_order": "antiferromagnetic"}, "run_times": {"this_property": ["Our DFT code, r²SCAN+U single point with Bader charges (40 atoms, 96 k-points, spin-polarised): 1.9 min on 16 vCPUs (AMD EPYC)."]}}